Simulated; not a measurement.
{"formula": "Y4RhSe2", "space_group": "Cmcm", "property": "relaxed structure and formation energy", "method": {"name": "r²SCAN+rVV10", "program": "dft", "known_error": "On compounds with a large volume per atom in our tests, it missed measured formation enthalpies by 0.06 eV per atom and volumes by 1.7% on average. Its competing phases and elements may have used any of our builds. Put on one zero, their energies agreed within 0.13 meV per atom in nine of ten, but about one magnetic run in fifty ended in another state."}, "notes": ["A learned potential took the relaxation's first steps, and DFT finished it. No distortion of lower symmetry was looked for, except any that an order of spins or orbitals brings, so the crystal may be unstable against one.", "The hull is built from a list of measured and predicted phases of these elements, in the same method. Most of those were relaxed by a learned potential and then loosely by DFT, which in a few left the potential's cell as it was.", "In our tests the cohesive energies of 22 transition metals missed by 0.4 eV per atom on average, and a compound carries its elements' errors in proportion.", "The states at the Fermi level are averaged over about 0.1 eV.", "A label such as Y1 counts that element's sites, in the structure's order.", "The formation energy is relative to hcp Y (ferromagnetic in r²SCAN+rVV10, unlike the real metal; the moments lower that metal by about 40 meV per Y atom), fcc Rh and trigonal Se.", "Our list of phases has no other structure of this formula, so none was compared."], "caution": "Some of these results are doubtful; see the notes after them.", "values": {"formation_energy_eV_per_atom": -1.402, "energy_above_hull_meV_per_atom": 52, "cohesive_energy_eV_per_atom": 5.49, "band_gap_eV": 0.0, "states_at_fermi_level_per_eV_per_atom": 0.53, "unenhanced_sommerfeld_coefficient_mJ_per_K2_per_mol_of_atoms": 1.25, "density_g_per_cm3": 5.8, "volume_Å3_per_atom": 25.2, "magnetic_order": "ferromagnetic", "kind_of_order_is_decided_in_this_method": false, "net_moment_μB_per_formula_unit": 0.29, "dimensions_of_bonding": 3, "is_polar": false, "nearest_neighbours_Å": {"Y–Rh": 2.77, "Y–Se": 2.82}, "neighbours": {"Y1": "4 Se at 2.82 Å [YSe₄ square, angles 86 to 94°]", "Y2": "2 Rh at 2.77 Å and 2 Se at 2.88 Å", "Y3": "3 Se (1 at 2.86 and 2 at 2.90 Å), 2 Rh at 2.89 Å and 1 Y at 3.37 Å", "Rh": "6 Y (2 at 2.77 and 4 at 2.89 Å) [trigonal prism]", "Se": "6 Y at 2.82 to 2.90 Å [SeY₆ octahedron, angles 83 to 96°]"}, "shortest_distances_of_other_pairs_Å": {"Rh–Rh": 3.83}, "lowest_mixture_of_other_formulas": [{"formula": "Y6RhSe5", "space_group": "C2/m", "share_of_atoms": 0.686, "formation_energy_eV_per_atom": -1.871, "structure_is_from": "Alexandria"}, {"formula": "Y5Rh2", "space_group": "C2/c", "share_of_atoms": 0.2, "formation_energy_eV_per_atom": -0.567, "structure_is_by_analogy": true}, {"formula": "Y3Rh", "space_group": "Pnma", "share_of_atoms": 0.114, "formation_energy_eV_per_atom": -0.502, "structure_is_from": "the Materials Project"}], "energy_above_that_mixture_meV_per_atom": 52}, "structure": {"cell": {"a": 3.833, "b": 13.117, "c": 14.036}, "sites": [["Y", "4a", 0, 0, 0], ["Y", "4c", 0, 0.4522, 0.25], ["Y", "8f", 0, 0.2922, 0.63], ["Rh", "4c", 0, 0.1043, 0.25], ["Se", "8f", 0, 0.3584, 0.0642]], "relaxed_in": "r²SCAN+rVV10", "before_relaxation": {"source": "a calculated one from the Alexandria database", "space_group": "Cmcm", "cell": {"a": 3.853, "b": 13.2, "c": 14.153}, "sites": [["Y", "4a", 0, 0, 0], ["Y", "4c", 0, 0.4526, 0.25], ["Y", "8f", 0, 0.2929, 0.6282], ["Rh", "4c", 0, 0.1064, 0.25], ["Se", "8f", 0, 0.3587, 0.0655]]}}, "notes_on_the_results": {"notes": ["Through its 4 Se, Y1 shares edges with 4 Y, and corners with 12 Y (Y–Se–Y 84 to 178°). Through its 2 Se, Y2 shares corners with 10 Y (Y–Se–Y 90 to 172°). Through its 3 Se, Y3 shares edges with 3 Y, and corners with 9 Y (Y–Se–Y 83 to 178°). That count leaves out Rh.", "The magnetic order is undecided, since the lowest states are too close to rank with confidence. DFT often gives a metal weak moments that the real one lacks, so this one's may not be real."]}, "run_times": {"relaxation_and_ground_state": ["The learned potential PET-MAD, first guess at the structure, which DFT may not use (14 atoms): 13 s on 4 vCPUs (AMD EPYC).", "r²SCAN+rVV10 single point, 2 runs (14 atoms): 17 s (96 k-points, light settings) and 30 s (24 k-points, spin-polarised) on 4 vCPUs (AMD EPYC).", "r²SCAN+rVV10 single point, 10 runs: from 11 s (14 atoms, 96 k-points, spin-polarised, light settings) to 56 s (14 atoms, 324 k-points, spin-polarised) on 16 vCPUs (AMD EPYC), summing to 4.2 min.", "r²SCAN+rVV10 relaxation, 3 runs (14 atoms): from 19 s (180 k-points, 5 steps) to 92 s (324 k-points, spin-polarised, 4 steps) on 16 vCPUs (AMD EPYC), summing to 2.7 min.", "r²SCAN+rVV10 single point with band energies (14 atoms, 324 k-points, bands at 124 k-points, spin-polarised): 71 s on 16 vCPUs (AMD EPYC).", "Together these used 2.2 vCPU-hours."]}}